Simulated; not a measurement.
{"formula": "SrTiO3", "space_group": "Pm-3m", "property": "point defect", "of": {"defect": "Al on Ti's site"}, "method": {"name": "r²SCAN supercell at one k-point, searched from several starting structures in PBEsol, relaxed in VASP, given its energies by single points in our DFT code, corrected for its size, and set against HSE06's band edges, with VASP's changes of energy in a larger supercell of 130 atoms", "program": "VASP 6.6.1 for the supercells' structures, with our DFT code for their energies, our DFT code for the band edges and the permittivity, and pydefect 0.10.1 for the correction", "known_error": "Twenty-four acceptors' levels were 0.26 eV from measured ones on average, and mostly too deep; formation energies were 0.5 eV off for Schottky and Frenkel pairs, nearly all in halides, and a like calculation of neutral oxygen vacancies was 0.8 eV off; those tests had no larger supercell, with which 21 acceptors' error fell from 0.22 to 0.16 eV. All those tests but the oxygen vacancies' had VASP's energies for the supercells, and not our DFT code's. The cells weren't relaxed again in our DFT code, which would usually change the energies only slightly."}, "notes": ["This Al has no valence electron left to give once the defect's charge is −1, so at +1 the further holes are on the host's atoms, some of which may have formed a new bond. Only the nearest neighbours are listed, so longer bonds may be left out. In such a compound of Ti, HSE06's gap may be too wide as well as too narrow, and the levels' depths err with it. The edges' error also passes into the formation energies of charged states, and of those with a shallow or localised carrier.", "The remaining notes are on the crystal's structure and ground state.", "The gap in r²SCAN is typically 20 to 30% too narrow, by our tests."], "caution": "Some of these results are doubtful; see the notes after them.", "values": {"host_band_gap_eV": 3.34, "stable_charges": [-1], "further_charges_may_be_stable": true, "transition_levels": [], "formation_energy_with_fermi_level_at_valence_band_top_eV": {"-1": 1.57}, "formation_energy_with_fermi_level_in_mid_gap_eV": -0.1, "growth_for_these_energies": {"favours_the_defect": "most", "chemical_potentials_from_elements_at_0_K_eV": {"Al": -6.87, "Ti": -8.85}, "in_equilibrium_with": ["O₂ gas at 1000 K and 1 bar", "solid Sr₄Ti₃O₁₀ from the Materials Project", "solid Sr₃Al₄O₉ (structure by analogy)"]}}, "structure": {"cell": {"a": 3.907}, "sites": [["Sr", "1a", 0, 0, 0], ["Ti", "1b", 0.5, 0.5, 0.5], ["O", "3c", 0, 0.5, 0.5]], "relaxed_in": "r²SCAN", "starting_structure": "a measured one from the Crystallography Open Database"}, "ground_state": {"method": "r²SCAN", "program": "our DFT code", "energy_above_hull_meV_per_atom": 0, "magnetic_order": "none"}, "notes_on_the_results": {"notes": ["The perfect crystal gains by a distortion that a defect or a carrier set off in another calculation, so it is probably unstable at 0 K, and these numbers are for the undistorted form.", "Charges from +1 to −1 were calculated, in a supercell of 60 atoms whose images lie 9.6 Å apart. There, at one mean-value k-point, away from Γ, VASP relaxed seven defect structures with PBEsol, and then, with r²SCAN, the best at each charge that the defect held. A relaxation stops, often at its first step in the second functional, once it is predicted to gain under 4 meV more in the first or 8 meV in the second, and that gain is counted. One that runs out of steps may have up to 50 meV left. The size correction (after Kumagai and Oba) uses a static permittivity taken as over 200. In our DFT code's perturbation theory with r²SCAN a polar vibration is imaginary, at 87i cm⁻¹, so the crystal has no static permittivity of its own, and that vibration is taken as real and very soft.", "Aligned by the mean electrostatic potential, HSE06's valence-band top lies 0.70 eV below r²SCAN's, and its conduction-band bottom 0.40 eV above r²SCAN's, whose gap is 2.24 eV with the supercell's settings. Unless it is said below, a deep level stays put while those edges move, so its depth changes by that edge's shift.", "The formation energies and levels are from single points in our DFT code with r²SCAN, at the same k-point, on the structures that VASP relaxed: the perfect cell's and the defect's at charges of +1 and −1, and also as the trapped hole distorts it. The elements' energies are our DFT code's too, as the chemical potentials are. The structures, the spins, the orbitals that decide which states count, the changes in the larger supercell and the relaxation that follows a capture are VASP's. So are r²SCAN's own gap and band edges above.", "With r²SCAN, VASP also relaxed the states that are stable or nearly so in a larger supercell, of 130 atoms whose images lie 12.4 Å apart, and corrected them likewise. That changed their energies by −0.07 eV at +1, −0.07 eV at 0 with the hole trapped and +0.01 eV at −1. The results include those changes, while the structures, the relaxation that follows a capture and any other state's energy are the first cell's. Counting from the valence-band top, the first cell alone gave (+1/−1) at 0.46 eV. Not all of that is settled.", "At a charge of −1, it has 6 O at 1.93 Å, where Ti had 6 O at 1.95 Å. At a charge of +1, it has 6 O at 1.80 to 1.96 Å, where Ti had 6 O at 1.95 Å.", "The following capture's numbers are only for information, and aren't settled, since the energy of one of its two charges isn't. At a charge of 0 the defect can capture an electron from the conduction-band bottom, which frees 2.90 eV. The atoms then move, by 1.8 amu^½ Å in mass-weighted distance, and give 0.97 eV to phonons, so the emission peaks at 1.94 eV. Of that relaxation, 0.36 eV is the correction for the cell's size, mostly for the ions' polarisation beyond it. The motion and its forces are only those within the cell. By the forces that set off that motion, the phonons' mean energy is 60 meV, and so the Huang–Rhys factor is 16. That makes the band 0.57 eV wide at half its height in the cold, and 0.63 eV at 300 K. The two states' parabolas cross 0.97 eV up, which is the classical barrier to capture without light. Any error in HSE06's gap passes into these energies. This capture is at the level (0/−1), 0.43 eV above the valence-band top and 2.90 eV below the conduction-band bottom. That isn't among the levels above, since the state at a charge of 0 misses being stable by 0.06 eV where it comes nearest. In that state the hole traps itself. 59% of its orbital is on one O, with 17% in all on two more O nearby. The first O's bond to Ti, of 1.91 Å, lengthens by 0.22 Å, its bond to Al, of 1.93 Å, shortens by 0.03 Å, and its 4 bonds to Sr, of 2.75 Å, lengthen by 0.03 Å.", "At a charge of +1, but for the move of the valence-band top to HSE06's, holes are bound hardly more deeply than in the perfect crystal, if at all, and may lie on the host. So that charge isn't counted. Whether a charge more positive than −1 is stable isn't known, since that turns on an energy that this method can't give.", "These numbers aren't settled, and are only for information. With the Fermi level at the valence-band top, the formation energy came out at 0.59 eV at a charge of +1 and 1.14 eV at 0. Counted from the valence-band top, the runs put the level (+1/−1) at 0.49 eV.", "O₂ is taken as no richer than at 1000 K and 1 bar, and all else is at 0 K. With the Fermi level less than 1.76 eV below the conduction-band bottom its energy is below zero, so it would form until it had pushed the Fermi level back."]}, "run_times": {"this_property": ["Our DFT code, r²SCAN single point, 5 runs: from 6 s (5 atoms, 128 k-points) to 22 s (60 atoms, 1 k-point, charged cell) on 4 vCPUs (Intel Xeon), summing to 82 s.", "Our DFT code, HSE06 single point (5 atoms, 128 k-points): 5 s on 16 vCPUs (AMD EPYC).", "Our DFT code, r²SCAN single point with band energies, 2 runs (5 atoms, 500 k-points): 4 s (bands at 4 k-points) and 6 s (bands at 22 k-points) on 4 vCPUs.", "Our DFT code, r²SCAN DFPT Γ-point phonons, permittivity and Born charges with their ground state (5 atoms, 256 k-points, 256-point k-mesh for the density and further k-points of its own for the field's response): 16 s on 4 vCPUs (Intel Xeon 6975P-C).", "pydefect, finite-size charge corrections, 16 runs: 2 to 3 s each on 4 vCPUs (AMD EPYC), summing to 38 s.", "Its runs, timed or not, include those on the perfect crystal, and any on an element, but not those behind its hull of competing phases."]}}